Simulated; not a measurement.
{"formula": "C24H28Co2", "space_group": "P-1", "property": "electric field gradients and quadrupole couplings", "method": {"name": "r²SCAN+rVV10", "program": "dft", "known_error": "In our tests on 74 crystals, none a known magnet or with a U, 83 quadrupole couplings lay typically 10% from the measured ones, but small ones can be far off, and in four salts with nearly degenerate d orbitals Fe's Mössbauer splittings were mostly 1.6 to 3 times too large."}, "notes": ["The gradients are for atoms at rest. Vzz is the tensor's principal value of largest size. A coupling is the size of eQVzz/h, for the isotope's tabulated quadrupole moment Q (Stone, IAEA, INDC(NDS)-0833, 2021). A site's number counts its element's sites in the structure's order.", "The gradients are those of the magnetic state, whose order, uneven filling of the orbitals or slight distortion can give a site a gradient or an asymmetry that the structure's symmetry forbids. Where it makes a site's atoms differ, the largest is given. An NQR line leaves out the hyperfine field of that order, which would split it.", "Our tests had no ²H. Where water or a CH₃, NH₃ or NH₄ group turns, a measured coupling is an average, and can be far smaller.", "The remaining notes are on the crystal's structure and ground state.", "Without a U, the gap in r²SCAN+rVV10 of a compound with moments on an open d shell can be several times too narrow.", "r²SCAN+rVV10 can choose the wrong magnetic order, or give one to a crystal that really has none."], "values": {"sites": {"Co": {"Vzz_1e21_V_per_m2": -12.3, "asymmetry": 0.77, "Vzz_axis": "at 55° to its shortest bond (to C)", "isotope": "59Co", "quadrupole_coupling_size_MHz": 125, "highest_NQR_line_MHz": 25.1}, "C1": {"Vzz_1e21_V_per_m2": 1.17, "asymmetry": 0.46}, "C2": {"Vzz_1e21_V_per_m2": 3.16, "asymmetry": 0.07}, "C3": {"Vzz_1e21_V_per_m2": 0.52, "asymmetry": 0.79}, "C4": {"Vzz_1e21_V_per_m2": 1.65, "asymmetry": 0.18}, "C5": {"Vzz_1e21_V_per_m2": 1.16, "asymmetry": 0.5}, "C6": {"Vzz_1e21_V_per_m2": 1.99, "asymmetry": 0.2}, "C7": {"Vzz_1e21_V_per_m2": 1.72, "asymmetry": 0.11}, "C8": {"Vzz_1e21_V_per_m2": 0.74, "asymmetry": 0.3}, "C9": {"Vzz_1e21_V_per_m2": 0.54, "asymmetry": 0.76}, "C10": {"Vzz_1e21_V_per_m2": 1.66, "asymmetry": 0.14}, "C11": {"Vzz_1e21_V_per_m2": 2.07, "asymmetry": 0.2}, "C12": {"Vzz_1e21_V_per_m2": 1.65, "asymmetry": 0.19}, "H1": {"Vzz_1e21_V_per_m2": 2.76, "asymmetry": 0.02, "isotope": "2H", "quadrupole_coupling_size_MHz": 0.19, "highest_NQR_line_MHz": 0.144}, "H2": {"Vzz_1e21_V_per_m2": 2.83, "asymmetry": 0.03, "isotope": "2H", "quadrupole_coupling_size_MHz": 0.195, "highest_NQR_line_MHz": 0.148}, "H3": {"Vzz_1e21_V_per_m2": 2.98, "asymmetry": 0.06, "isotope": "2H", "quadrupole_coupling_size_MHz": 0.206, "highest_NQR_line_MHz": 0.158}, "H4": {"Vzz_1e21_V_per_m2": 2.8, "asymmetry": 0.03, "isotope": "2H", "quadrupole_coupling_size_MHz": 0.194, "highest_NQR_line_MHz": 0.146}, "H5": {"Vzz_1e21_V_per_m2": 3.02, "asymmetry": 0.07, "isotope": "2H", "quadrupole_coupling_size_MHz": 0.209, "highest_NQR_line_MHz": 0.16}, "H6": {"Vzz_1e21_V_per_m2": 2.83, "asymmetry": 0.02, "isotope": "2H", "quadrupole_coupling_size_MHz": 0.196, "highest_NQR_line_MHz": 0.148}, "H7": {"Vzz_1e21_V_per_m2": 2.82, "asymmetry": 0.02, "isotope": "2H", "quadrupole_coupling_size_MHz": 0.195, "highest_NQR_line_MHz": 0.147}, "H8": {"Vzz_1e21_V_per_m2": 2.8, "asymmetry": 0.03, "isotope": "2H", "quadrupole_coupling_size_MHz": 0.193, "highest_NQR_line_MHz": 0.146}, "H9": {"Vzz_1e21_V_per_m2": 3.04, "asymmetry": 0.07, "isotope": "2H", "quadrupole_coupling_size_MHz": 0.21, "highest_NQR_line_MHz": 0.161}, "H10": {"Vzz_1e21_V_per_m2": 2.79, "asymmetry": 0.04, "isotope": "2H", "quadrupole_coupling_size_MHz": 0.192, "highest_NQR_line_MHz": 0.146}, "H11": {"Vzz_1e21_V_per_m2": 2.72, "asymmetry": 0.02, "isotope": "2H", "quadrupole_coupling_size_MHz": 0.188, "highest_NQR_line_MHz": 0.142}, "H12": {"Vzz_1e21_V_per_m2": 2.76, "asymmetry": 0.02, "isotope": "2H", "quadrupole_coupling_size_MHz": 0.191, "highest_NQR_line_MHz": 0.144}, "H13": {"Vzz_1e21_V_per_m2": 3.0, "asymmetry": 0.06, "isotope": "2H", "quadrupole_coupling_size_MHz": 0.207, "highest_NQR_line_MHz": 0.158}, "H14": {"Vzz_1e21_V_per_m2": 3.04, "asymmetry": 0.07, "isotope": "2H", "quadrupole_coupling_size_MHz": 0.21, "highest_NQR_line_MHz": 0.161}}}, "structure": {"cell": {"a": 7.834, "b": 8.002, "c": 9.041, "alpha": 68.48, "beta": 83.83, "gamma": 62.23}, "sites": [["Co", "2i", 0.1112, 0.106, 0.2807], ["C", "2i", 0.0049, 0.903, 0.3481], ["C", "2i", 0.0507, 0.8995, 0.4999], ["C", "2i", 0.0691, 0.7217, 0.304], ["C", "2i", 0.1399, 0.8937, 0.7392], ["C", "2i", 0.1621, 0.7677, 0.6509], ["C", "2i", 0.1944, 0.3248, 0.1461], ["C", "2i", 0.2472, 0.1849, 0.0678], ["C", "2i", 0.2521, 0.8273, 0.891], ["C", "2i", 0.3041, 0.5495, 0.6941], ["C", "2i", 0.2916, 0.2166, 0.3035], ["C", "2i", 0.3672, 0.989, 0.1791], ["C", "2i", 0.4005, 0.0091, 0.3232], ["H", "2i", 0.0151, 0.36, 0.6399], ["H", "2i", 0.0523, 0.7628, 0.1755], ["H", "2i", 0.1, 0.4856, 0.0957], ["H", "2i", 0.1694, 0.9206, 0.9614], ["H", "2i", 0.2009, 0.2186, 0.9476], ["H", "2i", 0.2212, 0.6159, 0.3428], ["H", "2i", 0.2494, 0.4681, 0.655], ["H", "2i", 0.2899, 0.67, 0.9646], ["H", "2i", 0.2786, 0.2825, 0.3916], ["H", "2i", 0.3389, 0.4745, 0.8228], ["H", "2i", 0.3869, 0.839, 0.8675], ["H", "2i", 0.4397, 0.5322, 0.6378], ["H", "2i", 0.4269, 0.8494, 0.1568], ["H", "2i", 0.485, 0.8874, 0.4298]], "relaxed_in": "r²SCAN+rVV10", "starting_structure": "a measured one from the Crystallography Open Database"}, "ground_state": {"method": "r²SCAN+rVV10", "program": "dft", "energy_above_hull_meV_per_atom": 156, "magnetic_order": "antiferromagnetic"}, "notes_on_the_results": {"notes": ["By Löwdin's projections, Co's d orbitals hold 7.80 electrons, and dxy + dx²−y² − (dxz + dyz)/2 − dz² is −0.48, with z along the axis of Vzz. These counts move charge from anions to cations, so they compare only between sites with like neighbours, and to about 0.03 electron. A positive imbalance makes Vzz more positive, but uneven p orbitals, which aren't counted, often outweigh it.", "The remaining notes are on the crystal's structure and ground state.", "Its volume ends 5% smaller than in the measured structure from which it began. The calculation leaves out thermal and zero-point expansion."]}, "run_times": {"this_property": ["r²SCAN+rVV10 single point with electric field gradients (54 atoms, 100 k-points, spin-polarised): 3.6 min on 16 vCPUs (AMD EPYC).", "r²SCAN+rVV10 single point (54 atoms, 100 k-points, spin-polarised): 3.7 min on 16 vCPUs (AMD EPYC).", "Together these used 1.9 vCPU-hours."]}}